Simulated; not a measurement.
{"formula": "Y5Ga4", "space_group": "C2/m", "property": "electric field gradients and quadrupole couplings", "method": {"name": "r²SCAN", "program": "dft", "known_error": "These runs use the DFT code's usual PAW data, as the ground state did."}, "notes": ["The gradients are for atoms at rest. Vzz is the tensor's principal value of largest size. A coupling is the size of eQVzz/h, for the isotope's tabulated quadrupole moment Q (Stone, IAEA, INDC(NDS)-0833, 2021). A site's number counts its element's sites in the structure's order.", "The gradients are those of the magnetic state, whose order, uneven filling of the orbitals or slight distortion can give a site a gradient or an asymmetry that the structure's symmetry forbids. Where it makes a site's atoms differ, the largest is given. An NQR line leaves out the hyperfine field of that order, which would split it."], "caution": "Some of these results are doubtful; see the notes after them.", "values": {"sites": {"Y1": {"Vzz_1e21_V_per_m2": 16.6, "asymmetry": 0.48}, "Y2": {"Vzz_1e21_V_per_m2": 2.9, "asymmetry": 0.65}, "Y3": {"Vzz_1e21_V_per_m2": 2.38, "asymmetry": 0.63}, "Ga1": {"Vzz_1e21_V_per_m2": -3.82, "asymmetry": 0.68, "Vzz_axis": "along b", "isotope": "69Ga", "quadrupole_coupling_size_MHz": 15.8, "highest_NQR_line_MHz": 8.5}, "Ga2": {"Vzz_1e21_V_per_m2": -4.88, "asymmetry": 0.27, "Vzz_axis": "along b", "isotope": "69Ga", "quadrupole_coupling_size_MHz": 20.2, "highest_NQR_line_MHz": 10.2}}}, "structure": {"cell": {"a": 10.882, "b": 4.41, "c": 10.051, "beta": 112.07}, "sites": [["Y", "2a", 0, 0, 0], ["Y", "4i", 0.1019, 0, 0.3918], ["Y", "4i", 0.2412, 0, 0.8224], ["Ga", "4i", 0.3865, 0, 0.3917], ["Ga", "4i", 0.4512, 0, 0.1673]], "relaxed_in": "r²SCAN", "starting_structure": "a calculated one from the Alexandria database"}, "ground_state": {"method": "r²SCAN", "program": "dft", "energy_above_hull_meV_per_atom": 29, "magnetic_order": "ferromagnetic"}, "notes_on_the_results": {"notes": ["At Y1, Y2 and Y3, a coarser mesh of k-points may change the gradient by up to a quarter, or by 0.04 × 10²¹ V/m² where it is small.", "The remaining notes are on the crystal's structure and ground state.", "DFT often gives a metal weak moments that the real one lacks, so this one's may not be real."]}, "run_times": {"this_property": ["r²SCAN single point with electric field gradients (9 atoms, 1,920 k-points, spin-polarised): 3.0 min on 16 vCPUs (Intel Xeon).", "r²SCAN single point with electric field gradients on a coarser k-mesh as a check (9 atoms, 960 k-points, spin-polarised): 1.8 min on 16 vCPUs (Intel Xeon).", "Together these used 77 vCPU-minutes."]}}